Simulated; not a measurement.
{"formula": "AmZr2F11", "space_group": "Ibam", "property": "magnetic ground state among collinear orders", "method": {"name": "r²SCAN", "program": "dft", "known_error": "On compounds of Ce, Yb and the actinides in our tests, it told rightly whether a magnet has a net moment or is an antiferromagnet in 29 of 41, and gave moments to 30 of 43 that have no magnetic order."}, "notes": ["The moments are spins alone, and a site's is that within a sphere whose radius is about 0.4 of its atom's shortest bond.", "The values with spin–orbit coupling rest on a further run, with no atom moved and the spins started along c. All the others leave it out.", "Nearly all the compounds of Am from which the hull is built are copies of like elements' compounds, so a missing competing phase is likelier than usual.", "A partly filled 5f shell has several states in r²SCAN, and a calculation can end in one that is up to 0.1 eV per atom above the lowest, with another gap and another ranking of the magnetic orders. In our tests against measurement, r²SCAN bound trivalent americium too weakly, by about 0.8 eV for each Am atom, and tetravalent by 0.4. So it can make americium divalent where it really isn't.", "The moments on americium are the spins alone, without the orbital moment. In trivalent americium, the usual kind, the orbital moment cancels the spin, so americium may really have no moment.", "This is the lowest state found from seven collinear starts.", "r²SCAN puts the filled 5f levels of americium too high and the empty ones too low, so the real gap may be much wider than r²SCAN's, as it was by 1.5 to 2 eV in our tests of three dioxides.", "The ground state's two gaps alone don't show whether spin–orbit coupling has inverted the bands.", "With spin–orbit coupling a gap in r²SCAN is usually too narrow, unless the bands are inverted, so it needn't be nearer the real one than the gap without."], "caution": "Some of these results are doubtful; see the notes after them.", "values": {"magnetic_order": "ferromagnetic", "kind_of_order_is_decided_in_this_method": false, "net_moment_μB_per_formula_unit": 6.0, "magnetisation_T": 0.33, "site_moments_μB": {"Am": 5.49}, "with_spin_orbit": {"sizes_of_spin_moments_μB": {"Am": 5.32}, "net_spin_moment_μB_per_formula_unit": 5.85}, "without_it_on_the_same_k_points": {"sizes_of_spin_moments_μB": {"Am": 5.49}, "net_spin_moment_μB_per_formula_unit": 6.0}}, "structure": {"cell": {"a": 7.796, "b": 10.074, "c": 10.955}, "sites": [["Am", "4a", 0, 0, 0.25], ["Zr", "8j", 0.1344, 0.3187, 0], ["F", "4d", 0.5, 0, 0], ["F", "8j", 0.1276, 0.7197, 0], ["F", "16k", 0.1056, 0.1825, 0.136], ["F", "16k", 0.234, 0.0786, 0.37]], "relaxed_in": "r²SCAN", "starting_structure": "a guess, made by putting other elements into another crystal's structure, with its cell estimated from like compounds, by learned potentials and a fit to DFT's volumes"}, "ground_state": {"method": "r²SCAN", "program": "dft", "energy_above_hull_meV_per_atom": 14}, "notes_on_the_results": {"notes": ["The lowest orders that were compared lie within 1 meV per magnetic atom of each other, so in this method the crystal would order only below about 10 K, if at all, unless other pairs of spins couple more strongly.", "The magnetic order is undecided, since the lowest states are too close to rank with confidence. One of them has opposed spins and no net moment, and the values are for another."]}}